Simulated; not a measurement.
{"formula": "SiC", "space_group": "R3m", "property": "point defect", "of": {"defect": "interstitial H"}, "method": {"name": "r²SCAN supercell at one k-point, searched from several starting structures in PBEsol, corrected for its size, and set against HSE06's band edges", "program": "VASP 6.6.1, with our DFT code for the band edges and the permittivity, and pydefect 0.10.1 for the correction", "known_error": "Hydrogen's levels were 0.07 eV from measured ones on average in eight semiconductors; formation energies were 0.5 eV off for Schottky and Frenkel pairs, nearly all in halides, and a like calculation of neutral oxygen vacancies was 0.8 eV off."}, "notes": ["Charges from +1 to −1 were calculated, in a supercell of 126 atoms whose images lie 9.2 Å apart. There, at one mean-value k-point, away from Γ, VASP relaxed twelve defect structures with PBEsol, and then, with r²SCAN, the best at each charge that the defect held. A relaxation stops, often at its first step in the second functional, once it is predicted to gain under 4 meV more in the first or 8 meV in the second, and that gain is counted. One that runs out of steps may have up to 50 meV left. The size correction (after Kumagai and Oba) uses a static permittivity of 9.8 to 10.2 by axis.", "H₂ is taken as no richer than at 1000 K and 1 bar, and all else is at 0 K.", "Only its likeliest places were calculated, so a lower one may have been missed. Only the nearest neighbours are listed, so longer bonds may be left out. HSE06 often makes so wide a gap too narrow, by a few tenths of an eV or, in the widest, by over 2 eV, so levels may lie further from one edge or both than is given, and one just inside the true gap may be missed. The edges' error also passes into the formation energies of charged states, and of those with a shallow or localised carrier.", "The remaining notes are on the crystal's structure and ground state.", "The gap in r²SCAN is typically 20 to 30% too narrow, by our tests."], "values": {"host_band_gap_eV": 2.74, "stable_charges": [1, -1], "transition_levels": [{"charges": "+1/-1", "above_valence_band_eV": 1.83, "below_conduction_band_eV": 0.91}], "formation_energy_with_fermi_level_at_valence_band_top_eV": {"+1": 1.31, "0": 3.73, "-1": 4.96}, "formation_energy_with_fermi_level_in_mid_gap_eV": 2.68, "growth_for_these_energies": {"favours_the_defect": "most", "chemical_potentials_from_elements_at_0_K_eV": {"H": -0.71}, "in_equilibrium_with": ["H₂ gas at 1000 K and 1 bar"]}}, "structure": {"cell": {"a": 3.079, "c": 52.864}, "sites": [["Si", "3a", 0, 0, 0], ["Si", "3a", 0, 0, 0.0953], ["Si", "3a", 0, 0, 0.2381], ["Si", "3a", 0, 0, 0.381], ["Si", "3a", 0, 0, 0.5238], ["Si", "3a", 0, 0, 0.6191], ["Si", "3a", 0, 0, 0.8095], ["C", "3a", 0, 0, 0.0357], ["C", "3a", 0, 0, 0.131], ["C", "3a", 0, 0, 0.2739], ["C", "3a", 0, 0, 0.4168], ["C", "3a", 0, 0, 0.5595], ["C", "3a", 0, 0, 0.6548], ["C", "3a", 0, 0, 0.8453]], "relaxed_in": "r²SCAN", "starting_structure": "a calculated one from the Materials Project"}, "ground_state": {"method": "r²SCAN", "program": "our DFT code", "energy_above_hull_meV_per_atom": 0, "magnetic_order": "none"}, "notes_on_the_results": {"notes": ["Aligned by the mean electrostatic potential, HSE06's valence-band top lies 0.49 eV below r²SCAN's, and its conduction-band bottom 0.02 eV above r²SCAN's, whose gap is 2.22 eV with the supercell's settings. Unless it is said below, a deep level stays put while those edges move, so its depth changes by that edge's shift.", "The level (+1/−1) takes more than one electron at once (negative U), and there the charge 0 lies 0.59 eV higher.", "At a charge of +1, it has 1 C at 1.12 Å. At a charge of −1, it has 4 Si at 1.78 to 1.83 Å."]}, "run_times": {"this_property": ["Our DFT code, r²SCAN single point (14 atoms, 64 k-points): 6 s on 4 vCPUs (AMD EPYC).", "Our DFT code, HSE06 single point with band energies (14 atoms, 64 k-points, bands at 1 k-point): 23 s on 16 vCPUs (AMD EPYC).", "Our DFT code, r²SCAN single point with band energies (14 atoms, 169 k-points, bands at 4 k-points): 10 s on 4 vCPUs (AMD EPYC).", "Our DFT code, r²SCAN DFPT Γ-point phonons, permittivity and Born charges with their ground state (14 atoms, 64 k-points, further k-points of its own for the field's response): 23 s on 16 vCPUs (AMD EPYC).", "pydefect, finite-size charge corrections, 12 runs: 2 to 4 s each on 4 vCPUs (AMD EPYC), summing to 35 s.", "Its runs, timed or not, include those on the perfect crystal, and any on an element, but not those behind its hull of competing phases."]}}